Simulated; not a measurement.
{"formula": "CaCu3(P2O7)2", "space_group": "P2_1/c", "property": "electric field gradients and quadrupole couplings", "method": {"name": "r²SCAN+U (U = 3 eV on Cu)", "program": "dft", "known_error": "In our tests on 74 crystals, none a known magnet or with a U, 83 quadrupole couplings lay typically 10% from the measured ones, but small ones can be far off, and in four salts with nearly degenerate d orbitals Fe's Mössbauer splittings were mostly 1.6 to 3 times too large."}, "notes": ["The gradients are for atoms at rest. Vzz is the tensor's principal value of largest size. A coupling is the size of eQVzz/h, for the isotope's tabulated quadrupole moment Q (Stone, IAEA, INDC(NDS)-0833, 2021). A site's number counts its element's sites in the structure's order.", "The gradients are those of the magnetic state, whose order, uneven filling of the orbitals or slight distortion can give a site a gradient or an asymmetry that the structure's symmetry forbids. Where it makes a site's atoms differ, the largest is given. An NQR line leaves out the hyperfine field of that order, which would split it.", "The remaining notes are on the crystal's structure and ground state.", "In our tests on ten oxides and oxychlorides of divalent Cu, the gap in r²SCAN with a U missed measured ones by 0.4 eV on average, and was from 1.0 too narrow to 0.4 too wide.", "r²SCAN+U can choose the wrong magnetic order, or give one to a crystal that really has none."], "caution": "Some of these results are doubtful; see the notes after them.", "structure": {"cell": {"a": 7.244, "b": 7.714, "c": 9.384, "beta": 109.89}, "sites": [["Ca", "2a", 0, 0, 0], ["Cu", "2b", 0.5, 0, 0], ["Cu", "4e", 0.311, 0.1284, 0.4783], ["P", "4e", 0.0954, 0.048, 0.6998], ["P", "4e", 0.3949, 0.7145, 0.1962], ["O", "4e", 0.1157, 0.5076, 0.817], ["O", "4e", 0.1262, 0.1784, 0.5882], ["O", "4e", 0.1822, 0.635, 0.1704], ["O", "4e", 0.2049, 0.0977, 0.8644], ["O", "4e", 0.3469, 0.6126, 0.6126], ["O", "4e", 0.4898, 0.7226, 0.3686], ["O", "4e", 0.4975, 0.5915, 0.1226]], "relaxed_in": "r²SCAN+U (U = 3 eV on Cu)", "starting_structure": "a calculated one from the Materials Project"}, "values": {"sites": {"Ca": {"Vzz_1e21_V_per_m2": -4.39, "asymmetry": 0.51, "isotope": "43Ca", "quadrupole_coupling_size_MHz": 4.33, "highest_NQR_line_MHz": 0.903}, "Cu1": {"Vzz_1e21_V_per_m2": 23.9, "asymmetry": 0.73, "Vzz_axis": "towards a neighbouring O", "isotope": "63Cu", "quadrupole_coupling_size_MHz": 127, "highest_NQR_line_MHz": 68.8}, "Cu2": {"Vzz_1e21_V_per_m2": -22.0, "asymmetry": 0.14, "Vzz_axis": "at 87° to its shortest bond (to O)", "isotope": "63Cu", "quadrupole_coupling_size_MHz": 117, "highest_NQR_line_MHz": 58.6}, "P1": {"Vzz_1e21_V_per_m2": 6.11, "asymmetry": 0.21}, "P2": {"Vzz_1e21_V_per_m2": 5.67, "asymmetry": 0.13}, "O1": {"Vzz_1e21_V_per_m2": 8.65, "asymmetry": 0.45, "isotope": "17O", "quadrupole_coupling_size_MHz": 5.35, "highest_NQR_line_MHz": 1.55}, "O2": {"Vzz_1e21_V_per_m2": 8.85, "asymmetry": 0.88, "isotope": "17O", "quadrupole_coupling_size_MHz": 5.48, "highest_NQR_line_MHz": 1.48}, "O3": {"Vzz_1e21_V_per_m2": 13.5, "asymmetry": 0.44, "isotope": "17O", "quadrupole_coupling_size_MHz": 8.35, "highest_NQR_line_MHz": 2.42}, "O4": {"Vzz_1e21_V_per_m2": 8.02, "asymmetry": 0.26, "isotope": "17O", "quadrupole_coupling_size_MHz": 4.96, "highest_NQR_line_MHz": 1.47}, "O5": {"Vzz_1e21_V_per_m2": 9.31, "asymmetry": 0.78, "isotope": "17O", "quadrupole_coupling_size_MHz": 5.76, "highest_NQR_line_MHz": 1.58}, "O6": {"Vzz_1e21_V_per_m2": 9.86, "asymmetry": 0.88, "isotope": "17O", "quadrupole_coupling_size_MHz": 6.1, "highest_NQR_line_MHz": 1.65}, "O7": {"Vzz_1e21_V_per_m2": 9.17, "asymmetry": 0.85, "isotope": "17O", "quadrupole_coupling_size_MHz": 5.67, "highest_NQR_line_MHz": 1.54}}}, "ground_state": {"method": "r²SCAN+U", "program": "dft", "energy_above_hull_meV_per_atom": 27, "magnetic_order": "ferrimagnetic", "kind_of_order_is_decided_in_this_method": false}, "notes_on_the_results": {"notes": ["By Löwdin's projections, Cu1's d orbitals hold 9.20 electrons, and dxy + dx²−y² − (dxz + dyz)/2 − dz² is +0.69, with z along the axis of Vzz; Cu2's d orbitals hold 9.20 electrons, and dxy + dx²−y² − (dxz + dyz)/2 − dz² is −0.74, with z along the axis of Vzz. These counts move charge from anions to cations, so they compare only between sites with like neighbours, and to about 0.03 electron. A positive imbalance makes Vzz more positive, but uneven p orbitals, which aren't counted, often outweigh it.", "Where the asymmetry is near 1, Vzz's sign and axis say little.", "The remaining notes are on the crystal's structure and ground state.", "The magnetic order is undecided, since the lowest states are too close to rank with confidence.", "The gap depends on the order: in r²SCAN+U and on the same k-points, another state, with opposed spins and no net moment, has a gap that is 0.14 eV wider.", "The electrons with a U may settle in several states, and this is the lowest that a search found in this cell."]}, "run_times": {"this_property": ["r²SCAN+U single point with electric field gradients (44 atoms, 96 k-points, spin-polarised): 4.3 min on 16 vCPUs (AMD EPYC).", "r²SCAN+U single point (44 atoms, 96 k-points, spin-polarised): 4.0 min on 16 vCPUs (AMD EPYC).", "Together these used 2.2 vCPU-hours."]}}